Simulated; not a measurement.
{"step": "Ni(cyclo[CCHCHCHCH])* → Ni* + cyclo[CCHCHCHCH]*", "face": "NiSi(010)", "about": "Part of a network of reactions for the thermal atomic layer deposition of NiSi on itself. The slab was cut from the crystal at rev-vdW-DF2's lattice (a = 5.156, b = 3.364, c = 5.600 Å), and is 6.7 Å thick, with its lowest 40% of atoms held and Ni and Si outermost. In rev-vdW-DF2 its surface energy is 16% above that of the lowest face that was tried, (111), at chemical potentials midway between those of the film's equilibria with its two neighbouring solids. In rev-vdW-DF2's tests of this slab with Cl, CO and an adatom, a finer k-mesh than the energies' moved an energy of adsorption by up to 0.01 eV (0.9%), a wider cell (where the site was the same) by 0.05 eV (3.9%), and more held layers by 0.03 eV (2.3%), where the percentages are of those energies' mean size. Large adsorbates in the wide cell also shift the top atoms sideways, by up to 0.5 Å, which those tests don't cover. ", "method": "Plane-wave PAW DFT in our DFT code. rev-vdW-DF2 made the structures and vibrations, from starts that learned potentials proposed, and r²SCAN+rVV10, optB88-vdW and RPBE are single points on those structures. optB88-vdW is close kin to rev-vdW-DF2, so their agreement shows little, and RPBE has no dispersion, so it binds large fragments too weakly. A star marks what is adsorbed. Each fragment is alone in its cell on a clean face, where a film that grows is crowded and rough. Energies are electronic, with no zero-point energy unless they say so. The slab is Ni40Si40, with its lowest 32 atoms held, in a cell of 1.16 nm² by 25 Å, with a dipole correction. Its k-mesh is 2×2 shifted for structures and 3×3 shifted for energies, which are extrapolated from a Gaussian smearing of 0.2 eV. Each energy had a search for lower electronic states. rev-vdW-DF2's also tested for a magnet, and the other methods have spin only where it found one. Wavenumbers are with the slab held still, so by the reduced mass the stretch of a bond to one of its atoms is too low, by up to about half where that atom is much the lighter. Reactants and products are each at their lowest found, and apart, from runs that aren't among those timed here. Atoms count as bonded within 1.22 times the sum of their covalent radii plus 0.1 Å, and hollows of different stacking aren't told apart.", "search": "The learned potential PET-MAD began 32 scans, and refined the lowest, which it also tried at 24 other places. Another learned potential climbed from 32 copies of the lowest tops. DFT tried 2 of the lowest paths, and a lower one may exist. Moves between sites and conformers are taken to be faster than the step. One calculator jumped between all these structures, which is the likely cause of any warning on its trajectory's energy.", "known_errors": ["Against 15 barriers of small molecules on Ru, Rh, Ir and NiAl, derived from measurements (three are those of functionals that match molecular beams, one of them RPBE), the mean absolute error was 0.41 eV (46% of the mean size) in rev-vdW-DF2, 0.50 (55%) in r²SCAN+rVV10, 0.35 (39%) in optB88-vdW and 0.16 (18%) in RPBE. On average rev-vdW-DF2 put the 7 from the gas 0.56 eV (77%) too low, the 5 splittings on the surface 0.29 eV (31%) too low and the 3 recombinations 0.28 eV (22%) too high. In rev-vdW-DF2, 29 differences between them of over 0.2 eV (0.87 on average) were 58% off, and 86% had the right sign. So rev-vdW-DF2 missed our pass mark (0.2 eV and 25%, with differences under 50% off and 85% right in sign). RPBE met it. Trends between faces are barely tested. No measured case had a halogen, a precursor or a large ligand, or was on Mo or a silicide.", "In all 26 whole reactions that were checked against tabulated enthalpies (of metal halides, carbonyls and RuO₄), all four methods put the way from the gaseous precursor to the film too far uphill, by a mean 1.6 to 1.9 eV a molecule (47% to 57% of the mean size). Their spread doesn't show this error, and how it's shared among the steps is unknown.", "A random 162 steps were searched again on PET-MAD alone, about three times as hard and from another seed. In rev-vdW-DF2 its top was over 0.1 eV lower (about 14% of a typical barrier) in 24, and that much higher in 11. Only 10 of the lower ones were converged saddles that lead to the products, and those were at most 0.5 eV lower.", "As a test of the program alone, VASP made r²SCAN+rVV10 single points on the same structures for 1099 steps of smaller fragments without spin. Its barriers differed from our DFT code's by a mean 0.004 eV (0.6% of their mean size), and by at most 0.03."], "outcome": "The top is a saddle that was converged on DFT's forces, with a negative curvature along its mode. DFT relaxations from its two sides gave the structures before and after it. Those could stop at 0.05 eV/Å, so either may be a shelf and no true minimum.", "top_above_the_reactants_eV": {"rev-vdW-DF2": 0.45, "r²SCAN+rVV10": 0.5, "optB88-vdW": 0.43, "RPBE": 0.58, "range": "0.15 eV, 31% of their mean size (0.07 eV without RPBE)"}, "reaction_energy_eV": {"rev-vdW-DF2": -0.16, "r²SCAN+rVV10": -0.18, "optB88-vdW": -0.14, "RPBE": -0.02, "range": "0.16 eV, 128% of their mean size (0.04 eV without RPBE)", "signs": "too near zero to tell"}, "rates": {"about": "By transition-state theory, at kT/h over the highest in free energy of the top and the two sides, with no tunnelling, diffusion or count of equivalent paths. Where two fragments meet, a constant is per site, and is to be multiplied by both coverages. The adsorbate's atoms vibrate harmonically on a rigid slab, with imaginary modes and those under 50 cm⁻¹ raised to that, which understates the entropy of what is loosely bound.", "°C": [200, 300, 400], "forward": {"rev-vdW-DF2_zero_point_change_to_the_top_eV": -0.03, "rev-vdW-DF2_prefactor_over_the_top_at_300_°C_per_s": "5.7e+12", "log10_rate_constant_per_s": {"rev-vdW-DF2": [8.2, 9.0, 9.6], "r²SCAN+rVV10": [7.7, 8.6, 9.2], "optB88-vdW": [8.4, 9.2, 9.7], "RPBE": [6.8, 7.9, 8.6], "range": [1.6, 1.3, 1.1], "range_without_RPBE": [0.7, 0.6, 0.5]}}, "backward": {"rev-vdW-DF2_zero_point_change_to_the_top_eV": -0.02, "rev-vdW-DF2_prefactor_over_the_top_at_300_°C_per_s": "5.9e+12", "log10_rate_constant_per_s": {"rev-vdW-DF2": [6.5, 7.6, 8.4], "r²SCAN+rVV10": [5.7, 6.9, 7.8], "optB88-vdW": [6.8, 7.9, 8.6], "RPBE": [6.6, 7.7, 8.4], "range": [1.1, 1.0, 0.8], "range_without_RPBE": [1.1, 1.0, 0.8]}}}, "in_rev-vdW-DF2": {"apart": {"Ni(cyclo[CCHCHCHCH])*": "Ni to 4 Ni and 3 Si; C to 1 Si (×2)", "Ni*": "Ni to 4 Ni and 3 Si", "cyclo[CCHCHCHCH]*": "C to 2 Si; C to 1 Si; C to 1 Ni"}, "along_the_path": {"before": {"eV_against_the_top_on_the_structures_mesh": -0.01, "parting_Ni1–C7_Å": 2.29, "bonded": "Ni to 4 Ni and 3 Si; C to 1 Si (×2)"}, "top": {"eV_against_the_top_on_the_structures_mesh": 0.0, "parting_Ni1–C7_Å": 2.62, "bonded": "Ni to 4 Ni and 3 Si; C to 1 Si (×2)"}, "after": {"eV_against_the_top_on_the_structures_mesh": -0.14, "parting_Ni1–C7_Å": 3.72, "bonded": "Ni to 4 Ni and 3 Si; C to 1 Si; C to 1 Ni and 1 Si"}}, "at_the_top": {"bonds_to_the_slab_Å": {"Ni1–Si(s)": [2.19, 2.23, 2.37], "Ni1–Ni(s)": [2.38, 2.6, 2.68, 2.71], "C2–Si(s)": [1.91], "C9–Si(s)": [2.01]}, "own_bonds_Å": {"C2–C3": 1.4, "C3–C5": 1.43, "C5–C7": 1.39, "C2–C9": 1.46, "C7–C9": 1.47}, "bader_charge_e": -1.42, "bader_charges_e": {"Ni1": -0.27, "C2": -0.68, "C3": -0.08, "C5": -0.03, "C7": -0.1, "C9": -0.47}, "work_function_eV": {"clean": 5.01, "with_it": 4.59}, "d_band_centre_of_the_bonded_atoms_when_clean_eV": -2.02, "largest_move_of_a_slab_atom_Å": 0.25, "wavenumbers_cm-1": "38 78 134 186 199 212 232 255 352 563 621 715 784 797 811 840 878 963 1005 1049 1084 1165 1251 1321 1350 1440 2964 3083 3105 3124", "structure_Å": "Ni1 0.00 0.00 0.52; C2 1.52 3.30 1.62; C3 2.43 2.40 2.20; H4 3.52 2.50 2.17; C5 1.73 1.32 2.82; H6 2.20 0.47 3.32; C7 0.36 1.50 2.64; H8 -0.44 0.94 3.10; C9 0.19 2.76 1.89; H10 -0.65 3.43 2.13; Si(s) -1.04 0.05 -1.61; Ni(s) 1.20 1.05 -1.53; Ni(s) 0.57 -1.55 -1.59; Si(s) 2.06 -0.55 0.03; Si(s) -0.29 2.15 0.03; Ni(s) -2.38 1.09 -0.16; Ni(s) -1.74 -1.54 -0.02; Si(s) 1.99 4.43 0.15"}}, "doubts": ["Some of these results are doubtful; see the notes after them."], "notes_on_the_results": {"doubts": ["On a rigid slab the saddle has no imaginary mode, so its lowest one is left out of the rates."]}, "run_times": ["a search for a fragment's poses with the learned potential PET-MAD (90 atoms): 1,183 s on 16 vCPUs (AMD EPYC).", "a search for a step's saddles with the learned potential PET-MAD (90 atoms): 2,457 s on 16 vCPUs (AMD EPYC).", "rev-vdW-DF2 search for a saddle and its ends in our DFT code, with the learned potential PET-MAD choosing the steps (90 atoms): 2,028 s on 16 vCPUs (Intel Xeon).", "rev-vdW-DF2 relaxation of a slab in our DFT code (80 atoms): 40 s on 16 vCPUs (Intel Xeon).", "rev-vdW-DF2 single point on a slab in our DFT code, with a search for lower electronic states, 3 runs (80 to 90 atoms): 38 to 545 s each on 16 vCPUs (Intel Xeon).", "r²SCAN+rVV10 single point on a slab in our DFT code, with a search for lower electronic states, 2 runs (80 to 90 atoms): 399 to 477 s each on 16 vCPUs (Intel Xeon).", "optB88-vdW single point on a slab in our DFT code, with a search for lower electronic states, 2 runs (80 to 90 atoms): 35 to 102 s each on 16 vCPUs (AMD EPYC, Intel Xeon).", "RPBE single point on a slab in our DFT code, with a search for lower electronic states, 2 runs (80 to 90 atoms): 28 to 46 s each on 16 vCPUs (AMD EPYC).", "searches for saddles and their ends with a learned potential, and not DFT (90 atoms): 39 s on one shared H100.", "rev-vdW-DF2 force constants of an adsorbate by finite differences in our DFT code, 2 runs (90 atoms): 659 to 673 s each on 16 vCPUs (AMD EPYC)."]}